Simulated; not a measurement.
{"title": "Ligand's decomposition on a metal, on bare Ir(111): first OMe is adsorbed alone; and in this step it breaks at its O–C bond", "sort": "ligand's decomposition on a metal", "process": "Steps of this sort occur in chemical vapour and atomic layer deposition. These molecules and this surface are one of many combinations that were calculated for comparison, and need not be a working process.", "equation": "OMe* → O* + CH₃*", "notation": "A star marks what is bound to the surface.", "surface": "bare Ir(111), carrying the product of MeOH → OMe* + H", "molecules": ["MeOH, methanol"], "series": [{"series": "on several surfaces: first OMe is adsorbed alone; and in this step it breaks at its O–C bond", "what_changes": "the surface", "here": "bare Ir(111)"}], "method": {"slab": "The slab was cut from the bulk crystal, with 4 atomic layers. The lowest 2 are held at the bulk's places. The cell has r²SCAN+rVV10's own lattice constants. For this record DFT relaxed all but the 32 held atoms of the slab's 69 (Ir₆₄CH₃O), in a periodic cell of 10.84 by 10.84 Å at 120° (1.02 nm²) that is 22.5 Å high.", "dft": "Plane-wave PAW DFT in our DFT code, with a cutoff of 570 eV (around which the plane waves fade out), a 3×3 mesh of k-points shifted from Γ by 0.5 and 0.5 of a step, Gaussian smearing of 0.2 eV and a dipole correction. Structures were converged on r²SCAN+rVV10's own forces, to 0.03 eV/Å unless a doubt says otherwise, by our optimiser, in which a learned potential only chooses the next point. Each energy is then a single point with a search for lower electronic states, magnetic ones included. The values in rev-vdW-DF2 and RPBE are such single points on r²SCAN+rVV10's structures, and not those methods' own minima or saddles. RPBE has no dispersion term, so can put a state that dispersion binds, as it does a large adsorbed molecule, far too high.", "search": "Paths were searched with the potential PET-MAD (PET-MAD-S 1.6, learned from r²SCAN without spin), with D3(BJ) added. From 3 choices of reacting atoms it relaxed 193 poses with the bonds half made, tried to climb from 5 of them to saddles, and drove the bonds from 20 other starts, and found 14 paths, repeats included. The choices were of these sorts: with the ligand's C brought to an Ir atom bonded to nine Ir and one O; with the ligand's C brought to an Ir atom bonded to nine Ir. A second learned potential made 123 further searches for saddles. The path that is given began as the second potential's proposal. 3 of the lowest paths were then tried in DFT. The record gives one that runs downhill from the gas if there is one, and otherwise the lowest, preferring those without side reactions. Each saddle has a negative curvature in DFT, and was followed down on both sides. A lower path, or another reaction altogether, may exist.", "zero_point_terms": "They are harmonic, from the vibrations of 7 atoms at and around the reacting bonds, with all the others held. Each is for r²SCAN+rVV10's own states, and needn't suit a method whose value is between others.", "warnings": "The optimiser's points go through the program's interface for dynamics, which can warn of a trajectory's energy whenever the search jumps to an unrelated structure. A real change of electronic state at a given structure shows against its single point, and is then listed as a doubt."}, "known_errors": ["This sort of step hasn't been checked against measurements. Where 17 of our saddles' energies from the gas were set against experiments, mostly for small molecules on silicon and metals, r²SCAN+rVV10 was off by 0.38 eV on average (70% of their mean size), and too low in 16. On the same structures the error was 0.30 eV (55%) in rev-vdW-DF2, 0.28 eV (51%) in RPBE.", "In 97 random steps of this kind, searched with one potential, a second search with twice the tries found a path more than 0.1 eV lower, or one with no barrier, in 16, where barriers averaged 0.9 eV. Three slower ones hadn't ended, and neither search can find a mechanism that wasn't among its routes.", "On our structures, mostly of non-metals, VASP's single points repeated 133 of r²SCAN+rVV10's barriers to 0.008 eV on average (1% of their mean size), and 159 reaction energies to 0.012 eV (1%). A finer k-mesh moved such values by under 0.01 eV on average (under 1%), and by 0.17 eV at most.", "Energies are electronic ones, extrapolated to no smearing, with no zero-point, thermal or entropy terms and no spin–orbit coupling. They hold for this slab and coverage, and the slab's size wasn't varied for this case."], "reacting_bonds": {"site_and_mechanism": "with the ligand's C brought to an Ir atom bonded to nine Ir and one O", "bonds_to_break": ["O66–C65"], "pairs_that_the_search_drew_together": ["C65–Ir64"], "bonds_free_to_break_or_stay": ["O66–Ir52", "O66–Ir64"]}, "outcome": "One saddle was found on the path.", "values": [{"quantity": "barrier", "definition": "The energy of the saddle less that of the path's start. In RPBE, another of the path's saddles or minima gives a larger value, which is the one given.", "eV": {"r²SCAN+rVV10": 1.45, "rev-vdW-DF2": 1.36, "RPBE": 1.42}, "agreement": "The slab's 2 methods with dispersion span 0.09 eV, or 6% of r²SCAN+rVV10's value.", "zero_point_term_to_add_eV": {"r²SCAN+rVV10": -0.1}}, {"quantity": "reverse barrier", "definition": "The energy of the saddle less that of the path's end.", "eV": {"r²SCAN+rVV10": 1.7, "rev-vdW-DF2": 1.54, "RPBE": 1.56}, "agreement": "The slab's 2 methods with dispersion span 0.16 eV, or 9% of r²SCAN+rVV10's value.", "zero_point_term_to_add_eV": {"r²SCAN+rVV10": -0.03}}, {"quantity": "reaction energy", "definition": "The energy of the path's end less that of the surface before the step. It's negative where the step releases energy. The product is the minimum in which this path ends, and may not be the lowest.", "eV": {"r²SCAN+rVV10": -0.28, "rev-vdW-DF2": -0.19, "RPBE": -0.13}, "agreement": "The slab's 2 methods with dispersion agree on the sign, and span 0.09 eV, or 32% of r²SCAN+rVV10's value. RPBE, without dispersion, has the same sign as r²SCAN+rVV10.", "zero_point_term_to_add_eV": {"r²SCAN+rVV10": -0.05}}, {"quantity": "reaction energy to the lowest product found", "definition": "The same equation's energy, to the lowest product of a separate search over sites and conformers, which a learned potential proposed and DFT relaxed. No path to that product was calculated. This case's series take this value. Its route or site, before it relaxed: with the ligand's C brought to an Ir atom bonded to nine Ir. In it C65 is bonded to H69, H67, H68 and Ir49; O66 is bonded to Ir63, Ir52 and Ir64.", "eV": {"r²SCAN+rVV10": -0.56, "rev-vdW-DF2": -0.49, "RPBE": -0.44}, "agreement": "The slab's 2 methods with dispersion agree on the sign, and span 0.07 eV, or 13% of r²SCAN+rVV10's value. RPBE, without dispersion, has the same sign as r²SCAN+rVV10."}], "rate_constants": {"about": "log₁₀ of rates in s⁻¹ over one saddle at one site, by harmonic transition-state theory. Each takes its method's energies, and r²SCAN+rVV10's quantum vibrations of the atoms that the zero-point terms cover, with those under 50 cm⁻¹ raised to that. The spread is that of the methods with dispersion. It isn't the whole error, since tunnelling, other paths, anharmonic motion and the other atoms' entropy are left out. None is given where a barrier is too low for the theory, or from a molecule that the method binds by under 3kT. They haven't been checked against measurements, and aren't rates of growth or etching.", "tables": [{"of": "From the path's start over the saddle.", "rates": [{"celsius": 100, "log10_per_second": {"r²SCAN+rVV10": -5.7, "rev-vdW-DF2": -4.5, "RPBE": -5.0}, "spread_in_decades": 1.2}, {"celsius": 200, "log10_per_second": {"r²SCAN+rVV10": -1.7, "rev-vdW-DF2": -0.8, "RPBE": -1.2}, "spread_in_decades": 0.9}, {"celsius": 300, "log10_per_second": {"r²SCAN+rVV10": 0.9, "rev-vdW-DF2": 1.6, "RPBE": 1.3}, "spread_in_decades": 0.7}, {"celsius": 400, "log10_per_second": {"r²SCAN+rVV10": 2.7, "rev-vdW-DF2": 3.4, "RPBE": 3.1}, "spread_in_decades": 0.7}]}, {"of": "Backwards from the path's end over the saddle.", "rates": [{"celsius": 100, "log10_per_second": {"r²SCAN+rVV10": -9.7, "rev-vdW-DF2": -7.6, "RPBE": -7.9}, "spread_in_decades": 2.1}, {"celsius": 200, "log10_per_second": {"r²SCAN+rVV10": -4.9, "rev-vdW-DF2": -3.2, "RPBE": -3.4}, "spread_in_decades": 1.7}, {"celsius": 300, "log10_per_second": {"r²SCAN+rVV10": -1.8, "rev-vdW-DF2": -0.4, "RPBE": -0.5}, "spread_in_decades": 1.4}, {"celsius": 400, "log10_per_second": {"r²SCAN+rVV10": 0.5, "rev-vdW-DF2": 1.6, "RPBE": 1.5}, "spread_in_decades": 1.1}]}]}, "states": {"about": "All of these are r²SCAN+rVV10's, unless a key names another method. An atom's number is its place in the cell, and a bonded neighbour is any atom within about 1.3 times the sum of the covalent radii, which at a saddle can be a mere contact. Energies count from the surface before the step, with any arriving gas far away. An imaginary wavenumber is from DFT's curvature along a direction that the optimiser's model gave, so its size is a lower limit. Stiff vibrations are the harmonic ones above 1300 cm⁻¹, of the atoms around the reacting bonds alone. A d band's centre is taken from 10 eV below the Fermi level to 5 eV above. The dipole is the whole cell's, and is positive where its positive end is on top.", "in_order": [{"state": "the surface before the step", "is": "a minimum", "energy_eV": 0.0, "lengths_Å": {"O66–C65": 1.43, "C65–Ir64": 3.13, "O66–Ir52": 2.13, "O66–Ir64": 2.13}, "stiff_vibrations_per_cm": [1439, 1454, 1458, 2942, 3050, 3098], "bonded_neighbours_Å": {"Ir52": "O66 2.13, 9 Ir at 2.68 to 2.78", "Ir64": "O66 2.13, 9 Ir at 2.68 to 2.78", "C65": "H68 1.09, H69 1.09, H67 1.10, O66 1.43", "O66": "C65 1.43, Ir52 2.13, Ir64 2.13"}, "bader_charges_e": {"Ir52": 0.15, "Ir64": 0.15, "C65": 0.51, "O66": -1.0}, "work_function_eV": 5.08, "d_band_centres_from_the_fermi_level_eV": {"Ir52": -2.49, "Ir64": -2.49}, "dipole_e_Å": 0.32}, {"state": "the path's start", "is": "a minimum", "energy_eV": -0.04, "lengths_Å": {"O66–C65": 1.43, "C65–Ir64": 3.32, "O66–Ir52": 2.17, "O66–Ir64": 2.18}, "stiff_vibrations_per_cm": [1442, 1469, 1470, 3014, 3108, 3111], "bonded_neighbours_Å": {"Ir52": "O66 2.17, 9 Ir at 2.62 to 2.79", "Ir64": "O66 2.18, 9 Ir at 2.63 to 2.79", "C65": "H67 1.09, H68 1.09, H69 1.09, O66 1.43", "O66": "C65 1.43, Ir63 2.17, Ir52 2.17, Ir64 2.18"}, "bader_charges_e": {"Ir52": 0.11, "Ir64": 0.1, "C65": 0.5, "O66": -1.05}, "work_function_eV": 4.9, "dipole_e_Å": 0.42, "other_bonds_since_the_reactants": "Ir63–O66 formed"}, {"state": "the saddle", "is": "a saddle", "energy_eV": 1.41, "lengths_Å": {"O66–C65": 1.87, "C65–Ir64": 2.54, "O66–Ir52": 2.09, "O66–Ir64": 2.11}, "imaginary_wavenumber_per_cm": 648, "stiff_vibrations_per_cm": [1409, 1419, 3052, 3186, 3250], "bonded_neighbours_Å": {"Ir52": "O66 2.09, 9 Ir at 2.65 to 2.81", "Ir64": "O66 2.11, 9 Ir at 2.69 to 2.79", "C65": "H69 1.08, H67 1.08, H68 1.09", "O66": "Ir63 2.09, Ir52 2.09, Ir64 2.11"}, "bader_charges_e": {"Ir52": 0.14, "Ir64": 0.14, "C65": 0.06, "O66": -0.82}, "work_function_eV": 4.95, "dipole_e_Å": 0.39, "other_bonds_since_the_reactants": "Ir63–O66 formed"}, {"state": "the path's end", "is": "a minimum", "energy_eV": -0.28, "lengths_Å": {"O66–C65": 2.61, "C65–Ir64": 2.11, "O66–Ir52": 2.0, "O66–Ir64": 2.07}, "stiff_vibrations_per_cm": [1430, 1438, 3012, 3110, 3122], "bonded_neighbours_Å": {"Ir52": "O66 2.00, 9 Ir at 2.65 to 2.86", "Ir64": "O66 2.07, C65 2.11, 9 Ir at 2.66 to 2.94", "C65": "H68 1.09, H67 1.09, H69 1.09, Ir64 2.11", "O66": "Ir52 2.00, Ir63 2.00, Ir64 2.07"}, "bader_charges_e": {"Ir52": 0.21, "Ir64": 0.3, "C65": -0.12, "O66": -0.82}, "work_function_eV": 5.41, "dipole_e_Å": 0.13, "other_bonds_since_the_reactants": "Ir63–O66 formed"}]}, "structures": {"about": "Positions in Å of the reacting groups and the atoms that hold them, with the vacuum along +z. The slab is periodic in its plane, so two bonded atoms may be printed a cell apart. The minima and saddles are r²SCAN+rVV10's.", "the path's start": "Ir52 1.40 3.93 12.60; Ir63 0.00 1.52 12.60; Ir64 -1.39 3.94 12.59; C65 0.02 3.12 15.48; O66 0.01 3.13 14.05; H67 0.03 4.15 15.83; H68 -0.88 2.61 15.83; H69 0.92 2.59 15.81", "the saddle": "Ir52 1.39 3.95 12.61; Ir63 -0.01 1.52 12.61; Ir64 -1.40 3.94 12.68; C65 -1.17 3.81 15.20; O66 0.04 3.10 13.97; H67 -0.40 4.43 15.64; H68 -2.10 4.34 15.00; H69 -1.32 2.83 15.64", "the path's end": "Ir52 1.40 3.94 12.63; Ir63 0.00 1.52 12.63; Ir64 -1.46 3.97 12.86; C65 -1.98 4.28 14.89; O66 0.10 3.07 13.88; H67 -1.16 4.83 15.33; H68 -2.92 4.82 15.04; H69 -2.06 3.28 15.33"}, "run_times": ["search for the lowest product with the learned potential PET-MAD and D3(BJ), 2 runs (69 to 70 atoms): 148 to 214 s each on 16 vCPUs (AMD EPYC).", "first guesses at the step's saddles with the learned potential PET-MAD and D3(BJ), 2 runs (69 to 70 atoms): 244 to 311 s each on 16 vCPUs (AMD EPYC).", "relaxations with a learned potential, and not DFT, 2 runs (69 atoms): 15 to 19 s each on one shared H100.", "checks of the proposed structures with the learned potential PET-MAD and D3(BJ), 3 runs (69 to 70 atoms): 20 to 50 s each on 8 vCPUs (AMD EPYC, Intel Xeon).", "r²SCAN+rVV10 relaxation in our DFT code, with the learned potential PET-MAD choosing the steps, 9 runs (64 to 69 atoms): 104 to 678 s each on 16 vCPUs (AMD EPYC, Intel Xeon).", "r²SCAN+rVV10 single point in our DFT code, with a search for lower electronic states, 12 runs (64 to 69 atoms): 474 to 3,104 s each on 16 vCPUs (AMD EPYC, AMD EPYC 9755, Intel Xeon).", "r²SCAN+rVV10 relaxation of a molecule in our DFT code, with the learned potential PET-MAD choosing the steps (6 atoms): 32 s on 8 vCPUs (Intel Xeon).", "r²SCAN+rVV10 single point of a molecule in our DFT code, with a search for lower electronic states (6 atoms): 53 s on 8 vCPUs (Intel Xeon).", "search for the step's paths with the learned potential PET-MAD and D3(BJ) (69 atoms): 1,462 s on 16 vCPUs (AMD EPYC).", "searches for saddles and their ends with a learned potential, and not DFT, 3 runs (69 atoms): 4 to 83 s each on one shared H100.", "turning groups about their bonds, with no energies: 2 s on 4 vCPUs (AMD EPYC).", "r²SCAN+rVV10 search for saddles and their ends in our DFT code, with the learned potential PET-MAD choosing the steps (69 atoms): 2,411 s on 16 vCPUs (AMD EPYC).", "rev-vdW-DF2 single point in our DFT code, with a search for lower electronic states, 2 runs (69 atoms): 335 to 388 s each on 16 vCPUs (AMD EPYC).", "RPBE single point in our DFT code, with a search for lower electronic states, 2 runs (69 atoms): 527 to 677 s each on 16 vCPUs (AMD EPYC, Intel Xeon).", "rev-vdW-DF2 single points on 3 structures in our DFT code, with a search for lower electronic states (69 atoms): 1,371 s on 16 vCPUs (Intel Xeon).", "RPBE single points on 3 structures in our DFT code, with a search for lower electronic states (69 atoms): 1,524 s on 16 vCPUs (Intel Xeon 6975P-C).", "r²SCAN+rVV10 force constants by finite differences in our DFT code, 4 runs (69 atoms): 1,288 to 2,383 s each on 16 vCPUs (AMD EPYC, Intel Xeon)."]}